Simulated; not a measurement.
{"formula": "Tl2HgTeSe", "space_group": "P2_1/m", "property": "electric field gradients and quadrupole couplings", "method": {"name": "r²SCAN+rVV10", "program": "dft", "known_error": "These runs use's own PAW data, which differ from the ground state's."}, "notes": ["The gradients are for atoms at rest. Vzz is the tensor's principal value of largest size. A coupling is the size of eQVzz/h, for the isotope's tabulated quadrupole moment Q (Stone, IAEA, INDC(NDS)-0833, 2021). A site's number counts its element's sites in the structure's order.", "Spin–orbit coupling is left out, which can move the gradients at and beside Tl, Hg and Te. In our tests it moved some heavy elements' by next to nothing, and Bi's in Bi₂Se₃ by over half.", "We haven't compared a gradient at Tl1, Tl2 and Hg with measurement, so the known error doesn't cover it.", "The remaining notes are on the crystal's structure and ground state.", "Without spin–orbit coupling, a narrow gap in r²SCAN+rVV10 of a compound of Sb, Te, Hg or Tl can be too wide as well as too narrow."], "caution": "Some of these results are doubtful; see the notes after them.", "structure": {"cell": {"a": 7.618, "b": 4.62, "c": 8.88, "beta": 96.4}, "sites": [["Tl", "2e", 0.0853, 0.25, 0.3865], ["Tl", "2e", 0.2781, 0.25, 0.9814], ["Hg", "2e", 0.5744, 0.25, 0.6664], ["Te", "2e", 0.6398, 0.25, 0.3301], ["Se", "2e", 0.8826, 0.25, 0.8356]], "relaxed_in": "r²SCAN+rVV10", "starting_structure": "a calculated one from the Alexandria database"}, "values": {"sites": {"Tl1": {"Vzz_1e21_V_per_m2": 14.2, "asymmetry": 0.07}, "Tl2": {"Vzz_1e21_V_per_m2": 9.39, "asymmetry": 0.22}, "Hg": {"Vzz_1e21_V_per_m2": 19.9, "asymmetry": 0.38, "Vzz_axis": "at 79° to its shortest bond (to Se)", "isotope": "201Hg", "quadrupole_coupling_size_MHz": 186, "highest_NQR_line_MHz": 95.4}, "Te": {"Vzz_1e21_V_per_m2": 16.6, "asymmetry": 0.94}, "Se": {"Vzz_1e21_V_per_m2": 18.1, "asymmetry": 0.38}}}, "ground_state": {"method": "r²SCAN+rVV10", "program": "dft", "energy_above_hull_meV_per_atom": 5, "magnetic_order": "none"}, "notes_on_the_results": {"notes": ["Where the asymmetry is near 1, Vzz's sign and axis say little."]}, "run_times": {"this_property": ["r²SCAN+rVV10 single point with electric field gradients (10 atoms, 120 k-points): 30 s on 4 vCPUs (Intel Xeon)."]}}